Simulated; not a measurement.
{"material": "amorphous SiO₂/largely crystalline HfO₂ with an oxide layer of In", "family": "dipole layers between amorphous silica and largely crystalline hafnia", "design": {"dopant": "In", "codopant": null, "share": 50}, "added_cations_1e14_per_cm2": {"In": 7.26}, "method": "Learned potentials made this structure. NEP89 quenched the two films, and PET-MAD relaxed them, and then, with every mass set to 25 u, melted the middle of the stack at 5000 K, held it at 3200 K for 4.5 ps, cooled it to 1400 K in 9 ps and then to 100 K, and relaxed it. r²SCAN at 500 eV (PAW, Γ point, dipole correction) then relaxed it for up to 12 steps, towards 0.12 eV/Å. Atoms tagged 0 stayed where the potentials put them, and those tagged 2 moved as one body. The undoped stacks' and crystalline oxides' values were calculated beforehand in the DFT code, with the same PAW files. A threshold shift is the vacuum step of a blank, which is the same stack with a layer of HfO₂, less this stack's.", "check_against_measurements": "This method missed its check: for six elements, differences between mean shifts were 0.32 V off, where 0.25 was allowed and predicting no change gives 0.44. That supports a large change's direction, and not its size. The other quantities are unchecked. No measured shift was compared for In.", "limits": "There is no silicon channel, gate metal or fixed charge, and the layer was put at the interface by hand. The potentials have no explicit long-range electrostatics. PET-MAD's energies favour large dipoles more than r²SCAN's do, so it probably exaggerates differences between layers. The slab's free faces can set its gap. The melt's height is fixed by an assumed volume for each oxide, which the added thickness mostly repeats.", "note": "This is one small glass. Its step scatters from glass to glass by 0.6 to 1.2 V, depending on the layer, so only the mean of many is a prediction. A state's shares are as the DFT code divides it among the atoms, and another division would give other shares.", "zero_of_the_shifts": "The blank only adds HfO₂ to HfO₂, which should shift nothing, yet its vacuum step lies 0.26 ± 0.05 V from that of the stack with no layer, for an unknown cause. So the zero of these shifts is unsure by about that much, and those from the blank were mostly more negative than the measured ones. This layer's mean shift is negative from the blank and positive from the stack with no layer, so the calculation doesn't show which way it moves a threshold.", "threshold_shift_of_all_cells_V": {"mean": -0.026, "standard_error": 0.066, "cells": 124, "mean_from_the_stack_with_no_layer": 0.25}, "r2SCAN": {"vacuum_step_hafnia_less_silica_eV": -1.499, "slab_gap_eV": 3.272, "highest_filled_state_shares": {"O": 0.96, "Si": 0.0, "Hf": 0.04, "In": 0.0}, "lowest_empty_state_shares": {"O": 0.58, "Si": 0.02, "Hf": 0.06, "In": 0.34}, "threshold_shift_V": -0.127, "largest_force_left_eV_per_angstrom": 0.066, "dopants": {"In": {"effective_coordination_number": 4.68, "oxygen_bond_angstrom": 2.118, "share_of_its_oxygens_on_Si": 0.3, "share_of_its_oxygens_on_Hf": 0.7}}, "Si_O_Si_bridges": 43, "oxygens_on_one_Si": 10, "O_O_bonds": 0}, "structure_from_the_learned_potentials": {"cell_angstrom": [10.5, 10.5, 29.0], "elements": "O Si O O O O O O O O O O O Si Si Si O O Si Si O O O O Si Si O Si Si O Si O Si O O O O Si O Si Si O O O Si O O O O O Si O O O O O O O Si O Si O Si O O Si Si Si Si O O O O Hf O O O Hf O O O Hf O O Hf O O Hf Hf O O Hf O O O O Hf O O O O Hf Hf O Hf O Hf Hf O Hf O O O Hf O O Hf O O Hf O O O Hf Hf O Hf O O O O Hf Hf O O Hf O O O O O Hf O O In In O In O O O O O In O In O O In In O In O O", "tags": "10011000111011110011001000001110011011000111110101101001111000011100110012112122211122112221111112212122222121121222112122112111221221122111222111111111111111111111", "positions_angstrom": [[1.843, 4.818, 14.086], [8.002, 7.991, 6.046], [7.133, 3.147, 7.416], [4.867, 6.732, 9.745], [4.769, 5.805, 12.725], [8.863, 3.274, 5.509], [6.727, 7.056, 5.659], [1.797, 2.548, 8.496], [9.935, 5.503, 14.88], [6.348, 4.892, 10.57], [2.251, 6.45, 10.952], [3.029, 1.208, 6.582], [0.699, 8.834, 11.252], [5.552, 10.079, 12.176], [9.998, 3.249, 11.907], [1.686, 7.711, 11.888], [7.755, 9.486, 5.384], [6.931, 1.698, 5.16], [6.186, 5.116, 12.185], [3.042, 1.08, 11.842], [6.109, 5.636, 7.792], [7.339, 0.576, 7.52], [0.187, 2.578, 13.191], [2.779, 5.827, 8.397], [5.842, 5.8, 6.205], [6.678, 1.872, 8.287], [9.803, 2.257, 7.964], [6.895, 0.259, 5.961], [3.896, 9.66, 9.726], [0.812, 6.989, 13.128], [0.377, 5.468, 13.6], [10.271, 7.116, 8.177], [10.006, 3.238, 6.646], [3.09, 2.683, 11.784], [6.016, 3.606, 12.837], [5.298, 10.439, 5.964], [7.786, 6.68, 9.513], [7.899, 1.381, 11.241], [10.113, 4.796, 7.092], [2.876, 5.554, 6.797], [8.895, 7.682, 8.835], [7.234, 1.785, 9.8], [8.688, 4.811, 17.89], [5.227, 9.51, 10.663], [10.208, 9.887, 10.512], [0.127, 2.86, 10.469], [8.03, 8.326, 7.63], [7.209, 6.152, 12.904], [1.516, 6.285, 6.212], [5.91, 8.898, 13.215], [1.008, 1.312, 13.783], [4.183, 9.732, 8.129], [6.788, 0.636, 12.124], [0.881, 2.665, 5.997], [4.234, 6.1, 6.074], [9.17, 8.874, 9.832], [2.866, 8.383, 12.762], [3.114, 0.44, 10.335], [3.233, 6.774, 9.659], [3.01, 3.944, 6.604], [10.464, 6.344, 6.753], [6.355, 4.455, 5.389], [4.367, 0.51, 7.167], [10.21, 4.82, 12.256], [0.451, 0.39, 9.459], [6.298, 6.01, 9.37], [2.219, 2.569, 6.916], [7.271, 3.165, 5.804], [0.416, 1.988, 9.14], [2.922, 8.37, 9.68], [9.401, 7.14, 5.747], [5.075, 1.674, 8.069], [9.065, 2.08, 18.287], [9.177, 10.071, 23.412], [3.956, 9.967, 20.051], [10.408, 0.545, 14.698], [5.677, 8.607, 22.019], [9.132, 6.036, 19.612], [2.177, 0.83, 21.832], [2.178, 3.356, 22.021], [7.428, 0.864, 23.788], [6.104, 7.238, 14.224], [7.592, 9.948, 19.506], [0.376, 7.212, 20.16], [7.426, 7.489, 22.309], [3.925, 6.115, 23.78], [5.349, 7.019, 18.049], [4.014, 3.177, 18.635], [2.177, 10.072, 23.414], [3.928, 8.923, 23.84], [9.175, 0.825, 21.829], [5.773, 0.505, 19.682], [3.945, 1.956, 20.229], [5.683, 1.974, 18.278], [7.412, 4.658, 20.039], [7.361, 7.191, 19.997], [7.378, 3.27, 18.587], [3.927, 0.865, 23.784], [2.177, 8.605, 22.022], [5.525, 9.653, 18.058], [5.678, 6.081, 21.827], [2.117, 5.999, 19.735], [3.927, 2.24, 22.313], [9.177, 3.35, 22.024], [5.677, 4.824, 23.409], [7.424, 3.675, 23.839], [3.926, 7.491, 22.311], [9.444, 1.324, 16.242], [7.426, 8.923, 23.836], [3.9, 8.562, 18.606], [3.823, 4.735, 19.901], [0.428, 3.672, 23.839], [5.68, 4.441, 18.116], [5.678, 10.074, 23.412], [9.179, 8.602, 22.021], [0.424, 6.113, 23.789], [9.27, 0.545, 19.67], [3.96, 7.256, 20.213], [9.18, 6.074, 21.828], [2.189, 0.597, 19.699], [2.171, 6.079, 21.83], [3.928, 3.674, 23.839], [9.236, 7.418, 17.979], [0.578, 8.668, 17.912], [0.426, 7.485, 22.314], [2.241, 7.263, 18.222], [5.684, 5.854, 19.741], [7.406, 1.933, 20.195], [0.428, 8.922, 23.84], [7.426, 6.116, 23.78], [0.46, 4.853, 19.48], [2.177, 4.823, 23.412], [7.426, 2.237, 22.314], [9.651, 10.233, 17.508], [0.254, 2.841, 16.427], [0.427, 2.237, 22.313], [5.677, 3.357, 22.018], [2.357, 9.806, 18.062], [2.295, 1.803, 14.615], [0.455, 1.92, 20.184], [5.68, 0.831, 21.832], [9.177, 4.822, 23.413], [0.425, 0.862, 23.784], [2.908, 4.546, 17.388], [7.242, 8.431, 17.972], [2.378, 7.927, 14.673], [1.632, 0.542, 12.495], [8.539, 6.09, 16.198], [1.005, 8.34, 16.035], [8.436, 2.785, 11.88], [0.445, 9.912, 19.724], [6.598, 5.348, 15.494], [4.262, 7.179, 15.252], [6.42, 3.35, 14.82], [7.316, 7.824, 15.844], [4.665, 5.559, 16.524], [4.33, 3.788, 15.18], [9.214, 0.402, 11.314], [0.439, 3.154, 18.451], [3.669, 4.057, 13.116], [2.313, 2.096, 18.25], [2.162, 3.457, 15.751], [4.294, 0.464, 12.685], [7.694, 2.254, 15.922]]}, "structure_after_r2SCAN": {"cell_angstrom": [10.5, 10.5, 29.0], "elements": "O Si O O O O O O O O O O O Si Si Si O O Si Si O O O O Si Si O Si Si O Si O Si O O O O Si O Si Si O O O Si O O O O O Si O O O O O O O Si O Si O Si O O Si Si Si Si O O O O Hf O O O Hf O O O Hf O O Hf O O Hf Hf O O Hf O O O O Hf O O O O Hf Hf O Hf O Hf Hf O Hf O O O Hf O O Hf O O Hf O O O Hf Hf O Hf O O O O Hf Hf O O Hf O O O O O Hf O O In In O In O O O O O In O In O O In In O In O O", "tags": "10011000111011110011001000001110011011000111110101101001111000011100110012112122211122112221111112212122222121121222112122112111221221122111222111111111111111111111", "positions_angstrom": [[1.807, 4.744, 13.939], [8.002, 7.991, 6.046], [7.133, 3.147, 7.416], [4.888, 6.724, 9.751], [4.795, 5.774, 12.6], [8.863, 3.274, 5.509], [6.727, 7.056, 5.659], [1.797, 2.548, 8.496], [9.935, 5.366, 14.787], [6.361, 4.823, 10.473], [2.285, 6.396, 10.943], [3.029, 1.208, 6.582], [0.674, 8.765, 11.167], [5.513, 10.061, 12.149], [9.977, 3.18, 11.881], [1.667, 7.674, 11.827], [7.755, 9.486, 5.384], [6.931, 1.698, 5.16], [6.208, 5.028, 12.081], [2.987, 1.049, 11.771], [6.109, 5.636, 7.792], [7.339, 0.576, 7.52], [0.19, 2.511, 13.156], [2.779, 5.827, 8.397], [5.842, 5.8, 6.205], [6.678, 1.872, 8.287], [9.803, 2.257, 7.964], [6.895, 0.259, 5.961], [3.887, 9.641, 9.708], [0.765, 6.934, 13.034], [0.344, 5.414, 13.489], [10.271, 7.116, 8.177], [10.006, 3.238, 6.646], [2.984, 2.647, 11.714], [5.93, 3.52, 12.669], [5.298, 10.439, 5.964], [7.792, 6.678, 9.518], [7.878, 1.341, 11.235], [10.113, 4.796, 7.092], [2.876, 5.554, 6.797], [8.895, 7.682, 8.835], [7.217, 1.766, 9.805], [8.541, 4.511, 17.608], [5.22, 9.496, 10.636], [10.204, 9.872, 10.48], [0.099, 2.793, 10.452], [8.03, 8.326, 7.63], [7.222, 6.061, 12.803], [1.516, 6.285, 6.212], [5.84, 8.858, 13.166], [0.883, 1.117, 13.651], [4.183, 9.732, 8.129], [6.776, 0.592, 12.135], [0.881, 2.665, 5.997], [4.234, 6.1, 6.074], [9.13, 8.892, 9.814], [2.816, 8.366, 12.722], [3.112, 0.435, 10.264], [3.258, 6.752, 9.654], [3.01, 3.944, 6.604], [10.464, 6.344, 6.753], [6.355, 4.455, 5.389], [4.367, 0.51, 7.167], [10.178, 4.759, 12.16], [0.452, 0.357, 9.417], [6.313, 6.006, 9.349], [2.219, 2.569, 6.916], [7.271, 3.165, 5.804], [0.418, 1.957, 9.116], [2.924, 8.341, 9.68], [9.401, 7.14, 5.747], [5.075, 1.674, 8.069], [8.894, 1.797, 18.017], [8.995, 9.759, 23.111], [3.772, 9.673, 19.782], [10.186, 0.318, 14.399], [5.495, 8.295, 21.718], [8.959, 5.722, 19.327], [1.995, 0.518, 21.531], [1.996, 3.043, 21.72], [7.246, 0.552, 23.487], [5.988, 7.126, 14.051], [7.397, 9.666, 19.249], [0.216, 6.935, 19.833], [7.244, 7.177, 22.008], [3.743, 5.803, 23.479], [5.195, 6.749, 17.797], [3.83, 2.893, 18.335], [1.996, 9.76, 23.112], [3.746, 8.611, 23.539], [8.993, 0.512, 21.528], [5.572, 0.234, 19.386], [3.772, 1.658, 19.92], [5.488, 1.687, 17.971], [7.237, 4.356, 19.734], [7.187, 6.898, 19.723], [7.199, 2.972, 18.264], [3.745, 0.553, 23.483], [1.995, 8.293, 21.72], [5.339, 9.386, 17.783], [5.496, 5.769, 21.526], [1.967, 5.684, 19.418], [3.745, 1.928, 22.012], [8.995, 3.038, 21.723], [5.495, 4.512, 23.108], [7.242, 3.362, 23.538], [3.744, 7.179, 22.009], [9.24, 1.031, 15.984], [7.244, 8.611, 23.534], [3.724, 8.289, 18.333], [3.662, 4.426, 19.627], [0.246, 3.36, 23.538], [5.501, 4.158, 17.819], [5.496, 9.761, 23.111], [8.997, 8.29, 21.72], [0.242, 5.801, 23.488], [9.076, 0.261, 19.387], [3.771, 6.953, 19.916], [8.998, 5.762, 21.527], [2.009, 0.316, 19.404], [1.989, 5.767, 21.529], [3.746, 3.362, 23.537], [9.057, 7.122, 17.732], [0.377, 8.349, 17.743], [0.245, 7.173, 22.013], [2.077, 6.977, 17.924], [5.52, 5.552, 19.457], [7.215, 1.645, 19.889], [0.246, 8.609, 23.539], [7.244, 5.804, 23.479], [0.285, 4.559, 19.221], [1.995, 4.511, 23.111], [7.244, 1.925, 22.013], [9.437, 9.948, 17.268], [0.051, 2.55, 16.143], [0.246, 1.925, 22.012], [5.495, 3.045, 21.717], [2.17, 9.524, 17.806], [2.147, 1.452, 14.587], [0.273, 1.634, 19.891], [5.498, 0.519, 21.53], [8.995, 4.51, 23.111], [0.243, 0.55, 23.483], [2.71, 4.316, 17.152], [7.08, 8.177, 17.732], [2.277, 7.873, 14.612], [1.547, 0.473, 12.314], [8.386, 5.856, 15.955], [0.773, 8.145, 15.842], [8.41, 2.734, 11.904], [0.258, 9.633, 19.468], [6.45, 5.138, 15.282], [4.144, 7.041, 15.092], [6.251, 3.13, 14.641], [7.193, 7.626, 15.647], [4.489, 5.339, 16.277], [4.172, 3.589, 14.953], [9.212, 0.39, 11.289], [0.247, 2.875, 18.163], [3.608, 4.096, 12.92], [2.129, 1.827, 17.963], [1.967, 3.239, 15.496], [4.247, 0.458, 12.628], [7.491, 2.024, 15.769]]}, "run_times": ["melt and quench of 2 cells with the learned potential PET-MAD, 64 runs (164 atoms): 2,241 to 4,167 s each on 4 vCPUs (AMD EPYC, Intel Xeon).", "r²SCAN relaxation, 127 runs (164 atoms): 98 to 1,196 s each on 16 vCPUs (AMD EPYC, Intel Xeon).", "HSE06 single point, 4 runs (164 atoms): 420 to 508 s each on 16 vCPUs (AMD EPYC)."]}